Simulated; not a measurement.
{"formula": "C6H7NS", "space_group": "P-1", "property": "relaxed structure and formation energy", "method": {"name": "r²SCAN+rVV10", "program": "dft", "known_error": "On molecular and organic crystals with hydrogen in our tests, none with a Hubbard U, it put 14 formation energies 0.1 eV per atom below their measured enthalpies, and made volumes 5% too small, on average. Its competing phases and elements may have used any of our builds. Put on one zero, their energies agreed within 0.13 meV per atom in nine of ten, but about one magnetic run in fifty ended in another state."}, "notes": ["The hull is built from a list of measured and predicted phases of these elements, in the same method. Most of those were relaxed by a learned potential and then loosely by DFT, which in a few left the potential's cell as it was.", "The formation energy leaves out zero-point energy, which matters with so much hydrogen.", "The cohesive energy is relative to free atoms, and not to free molecules.", "An organic compound can lie far above the hull and still keep, since its bonds change only over high barriers.", "The groups are judged by their atoms' distances, and leave out bonds to metals.", "A label such as C1 counts that element's sites, in the structure's order.", "The formation energy is relative to graphite, H₂ molecules, N₂ molecules and orthorhombic S₈.", "In a crystal of molecules, the gap in r²SCAN+rVV10 was typically 35 to 45% narrower than by G₀W₀ in our tests."], "structure": {"cell": {"a": 7.473, "b": 8.832, "c": 9.074, "alpha": 87.68, "beta": 81.03, "gamma": 89.68}, "sites": [["C", "2i", 0.0532, 0.0073, 0.2941], ["C", "2i", 0.0769, 0.8117, 0.0656], ["C", "2i", 0.0902, 0.1407, 0.8695], ["C", "2i", 0.111, 0.0376, 0.7519], ["C", "2i", 0.1852, 0.5809, 0.3859], ["C", "2i", 0.208, 0.6055, 0.5294], ["C", "2i", 0.2172, 0.9563, 0.2261], ["C", "2i", 0.2341, 0.4412, 0.3182], ["C", "2i", 0.2918, 0.5244, 0.7691], ["C", "2i", 0.3057, 0.3312, 0.4117], ["C", "2i", 0.3243, 0.3607, 0.5552], ["C", "2i", 0.4061, 0.8041, 0.0426], ["H", "2i", 0.0508, 0.0839, 0.3845], ["H", "2i", 0.0945, 0.7345, 0.975], ["H", "2i", 0.126, 0.67, 0.3239], ["H", "2i", 0.1607, 0.5041, 0.8389], ["H", "2i", 0.1771, 0.7125, 0.5822], ["H", "2i", 0.2064, 0.1818, 0.9137], ["H", "2i", 0.3447, 0.9865, 0.2602], ["H", "2i", 0.3325, 0.6418, 0.776], ["H", "2i", 0.3488, 0.2217, 0.3701], ["H", "2i", 0.3774, 0.2766, 0.6273], ["H", "2i", 0.3942, 0.45, 0.8056], ["H", "2i", 0.4044, 0.6804, 0.0491], ["H", "2i", 0.4324, 0.8438, 0.9257], ["H", "2i", 0.5089, 0.8477, 0.1026], ["N", "2i", 0.2297, 0.8604, 0.1121], ["N", "2i", 0.2773, 0.4965, 0.6137], ["S", "2i", 0.2105, 0.4098, 0.1388], ["S", "2i", 0.3165, 0.973, 0.6701]], "relaxed_in": "r²SCAN+rVV10", "before_relaxation": {"source": "a measured one from the Crystallography Open Database", "space_group": "P-1", "cell": {"a": 7.544, "b": 9.085, "c": 9.302, "alpha": 89.84, "beta": 84.03, "gamma": 87.98}, "sites": [["C", "2i", 0.0512, 0.0045, 0.2962], ["C", "2i", 0.0653, 0.8163, 0.0686], ["C", "2i", 0.0951, 0.1346, 0.8697], ["C", "2i", 0.1131, 0.0359, 0.7512], ["C", "2i", 0.1898, 0.5766, 0.3837], ["C", "2i", 0.2077, 0.5991, 0.5248], ["C", "2i", 0.2091, 0.9526, 0.2303], ["C", "2i", 0.2379, 0.4408, 0.3143], ["C", "2i", 0.2839, 0.5181, 0.7623], ["C", "2i", 0.3054, 0.3321, 0.4061], ["C", "2i", 0.3184, 0.3587, 0.5474], ["C", "2i", 0.3913, 0.8032, 0.047], ["H", "2i", 0.0503, 0.0682, 0.3744], ["H", "2i", 0.0708, 0.751, 0.9913], ["H", "2i", 0.1443, 0.6531, 0.3304], ["H", "2i", 0.1713, 0.5005, 0.8164], ["H", "2i", 0.1756, 0.6908, 0.5657], ["H", "2i", 0.1974, 0.1665, 0.9061], ["H", "2i", 0.3141, 0.9817, 0.2644], ["H", "2i", 0.3148, 0.6184, 0.7758], ["H", "2i", 0.3417, 0.2401, 0.368], ["H", "2i", 0.3611, 0.2839, 0.6044], ["H", "2i", 0.3741, 0.4531, 0.7956], ["H", "2i", 0.3951, 0.6975, 0.0502], ["H", "2i", 0.4062, 0.8352, 0.9481], ["H", "2i", 0.4856, 0.8398, 0.0972], ["N", "2i", 0.2188, 0.8597, 0.1163], ["N", "2i", 0.2712, 0.4911, 0.6081], ["S", "2i", 0.2189, 0.4114, 0.1371], ["S", "2i", 0.3128, 0.9718, 0.6701]]}}, "values": {"formation_energy_eV_per_atom": -0.026, "energy_above_hull_meV_per_atom": 179, "cohesive_energy_eV_per_atom": 4.73, "band_gap_eV": 2.48, "gap_is_direct": false, "least_direct_gap_eV": 2.52, "density_g_per_cm3": 1.41, "volume_Å3_per_atom": 9.85, "magnetic_order": "none", "covalent_groups_of_non_metals_per_formula_unit": {"C6H7NS": 1}, "dimensions_of_bonding": 0, "is_polar": false, "nearest_neighbours_Å": {"C–H": 1.08, "C–N": 1.35, "C–C": 1.36, "C–S": 1.7}, "neighbours": {"C1, C3, C5 and C10": "1 H at 1.08 Å and 2 C at 1.36 to 1.42 Å (C–C–C 121 to 122°)", "C2, C6, C7 and C11": "1 H at 1.08 Å, 1 N at 1.35 to 1.36 Å and 1 C at 1.36 to 1.37 Å (N–C–C 121°)", "C4 and C8": "2 C at 1.42 Å (115° apart) and 1 S at 1.70 Å", "C9 and C12": "3 H at 1.09 Å and 1 N at 1.46 Å", "H1, H2, H3, H4, H5, H6, H7, H8, H9, H10, H11, H12, H13 and H14": "1 C at 1.08 to 1.09 Å", "N1 and N2": "3 C at 1.35 to 1.46 Å", "S1 and S2": "1 C at 1.70 Å"}, "lowest_mixture_of_other_formulas": [{"formula": "C", "share_of_atoms": 0.35}, {"formula": "(NH4)2S", "space_group": "Fm-3m", "share_of_atoms": 0.275, "formation_energy_eV_per_atom": -0.377, "structure_is_from": "OQMD"}, {"formula": "CH4", "space_group": "I-43m", "share_of_atoms": 0.25, "formation_energy_eV_per_atom": -0.258, "structure_is_from": "the Materials Project"}, {"formula": "(NH4)2S5", "space_group": "P2_1/c", "share_of_atoms": 0.125, "formation_energy_eV_per_atom": -0.3, "structure_is_from": "the Materials Project"}], "energy_above_that_mixture_meV_per_atom": 179}, "measured": ["Measured at an unlisted temperature: a = 7.544 Å, b = 9.085 Å, c = 9.302 Å, α = 89.84°, β = 84.03° and γ = 87.98° (Zięba et al., Acta Crystallographica C, 2001; COD 2012435). The relaxed volume is 6.7% smaller. In the measured cell, the relaxed fractional coordinates put every atom but H within 0.12 Å of its measured place, and every H within 0.29 Å. A measured place of H is often rough, above all where it was found with X-rays, which hardly see H and put it too near the atom that it is bonded to.", "Measured: volume 10.56 Å³/atom (293 K, diffraction)."], "notes_on_the_results": {"notes": ["DFT reaches this structure both by itself and after a learned potential has taken the relaxation's first steps. No distortion of lower symmetry was looked for, except any that an order of spins or orbitals brings, so the crystal may be unstable against one.", "Its volume ends 7% smaller than in the measured structure from which it began. The calculation leaves out thermal and zero-point expansion.", "The strongest bonds, judged by their lengths, form separate C₆H₇NS groups, and the shortest contact between those is H–H at 2.12 Å. Between atoms other than H it is C–C at 3.34 Å.", "Another structure of this formula, in space group P2_1/c, made of separate C₆H₇NS molecules whose atoms are bonded differently, lies 42 meV per atom below the crystal. That structure has a formation energy of −0.068 eV per atom and 9.9 Å³ per atom, and is listed with 120 atoms in its primitive cell. On its own mesh of k-points, that structure's gap is 2.4 eV in r²SCAN+rVV10.", "The relaxed crystal is itself among the listed phases, and the Materials Project or the COD lists a sample in its space group.", "No moments survive from a start with parallel spins.", "The band gap is indirect, from the zone-boundary point k = (0.5, 0, 0) to a point near k = (−0.01, 0.36, 0.12). The least direct gap lies at the zone-boundary point k = (0.5, 0, 0). Here k is in the reciprocal axes of the conventional cell."]}, "run_times": {"relaxation_and_ground_state": ["The learned potential PET-MAD, first guess at the structure, which DFT may not use (60 atoms): 35 s on 4 vCPUs (Intel Xeon).", "r²SCAN+rVV10 single point, 2 runs (60 atoms, 16 k-points, spin-polarised): 16 to 21 s each on 16 vCPUs (Intel Xeon).", "r²SCAN+rVV10 relaxation, 5 runs (60 atoms): from 11 s (12 k-points, 2 steps) to 33 s (16 k-points, 12 steps) on 16 vCPUs (Intel Xeon), summing to 98 s.", "r²SCAN+rVV10 single point with band energies, 3 runs (60 atoms, 3×3×3 k-mesh): from 19 s (bands at 47 k-points) to 27 s (bands at 77 k-points) on 16 vCPUs (Intel Xeon), summing to 67 s.", "Together these used 56 vCPU-minutes."]}}